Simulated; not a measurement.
{"formula": "PaSe2I2", "space_group": "C2/m", "property": "relaxed structure and formation energy", "method": {"name": "r²SCAN+rVV10", "program": "dft", "known_error": "On compounds of Pa to Cm in our tests, with or without rVV10, it missed over 50 measured formation enthalpies by 0.07 to 0.08 eV per atom and 147 volumes by 2.2% on average. Its competing phases and elements may have used any of our builds. Put on one zero, their energies agreed within 0.13 meV per atom in nine of ten, but about one magnetic run in fifty ended in another state."}, "notes": ["The values with spin–orbit coupling rest on a further run, with no atom moved and the spins started along c. All the others leave it out. With Pa to Cm we haven't tested the coupling's effect on the formation energy against measurement, and it can differ much between functionals and between programs.", "The hull is built from a list of measured and predicted phases of these elements, in the same method. Most of those were relaxed by a learned potential and then loosely by DFT, which in a few left the potential's cell as it was.", "In our tests the cohesive energies of Th to Cm missed by up to 1 eV per atom.", "A label such as Se1 counts that element's sites, in the structure's order.", "Our list of phases has no other structure of this formula, so none was compared.", "Few compounds of Pa have been made, so a missing competing phase is likelier than usual.", "A partly filled 5f shell has several states in r²SCAN, and a calculation can end in one that is up to 0.1 eV per atom above the lowest, with another gap and another ranking of the magnetic orders.", "The moments on protactinium are the spins alone, without the orbital moment, which opposes the spin and is usually as large or larger. The real moments on protactinium, and their order, may be quite different, or they may vanish.", "Protactinium has no stable isotope, so this crystal is radioactive.", "Its band edges weren't searched for again with spin–orbit coupling, so its gap with that may be too wide. Its two gaps alone don't show whether spin–orbit coupling has inverted the bands.", "r²SCAN+rVV10 can choose the wrong magnetic order, or give one to a crystal that really has none."], "caution": "Some of these results are doubtful; see the notes after them.", "structure": {"cell": {"a": 7.567, "b": 13.326, "c": 7.664, "beta": 111.05}, "sites": [["Pa", "4g", 0, 0.1372, 0], ["Se", "4i", 0.1338, 0, 0.3165], ["Se", "4i", 0.319, 0, 0.1275], ["I", "8j", 0.237, 0.1972, 0.7471]], "relaxed_in": "r²SCAN+rVV10", "before_relaxation": {"source": "a calculated one from the Alexandria database", "space_group": "C2/m", "cell": {"a": 7.696, "b": 13.342, "c": 8.477, "beta": 110.43}, "sites": [["Pa", "4g", 0, 0.1381, 0], ["Se", "4i", 0.1295, 0, 0.2824], ["Se", "4i", 0.3105, 0, 0.1053], ["I", "8j", 0.2304, 0.2014, 0.7672]]}}, "values": {"formation_energy_eV_per_atom": -1.098, "energy_above_hull_meV_per_atom": 48, "cohesive_energy_eV_per_atom": 4.13, "band_gap_eV": 0.2, "density_g_per_cm3": 5.92, "volume_Å3_per_atom": 36.07, "magnetic_order": "ferromagnetic", "kind_of_order_is_decided_in_this_method": false, "net_moment_μB_per_formula_unit": 1.0, "formation_energy_with_spin_orbit_eV_per_atom": -1.091, "band_gap_with_spin_orbit_eV": 0.12, "dimensions_of_bonding": 2, "is_polar": false, "nearest_neighbours_Å": {"Se–Se": 2.35, "Pa–Se": 2.9, "Pa–I": 3.13}, "neighbours": {"Pa": "4 Se (2 at 2.90 and 2 at 2.91 Å), 4 I (2 at 3.13 and 2 at 3.18 Å) and 1 Pa at 3.66 Å", "Se1": "1 Se at 2.35 Å and 2 Pa at 2.91 Å", "Se2": "1 Se at 2.35 Å and 2 Pa at 2.90 Å", "I": "2 Pa at 3.13 and 3.18 Å (100° apart)"}, "lowest_mixture_of_other_formulas": [{"formula": "PaI5", "space_group": "P-1", "share_of_atoms": 0.48, "formation_energy_eV_per_atom": -1.032, "structure_is_by_analogy": true}, {"formula": "PaSe3", "space_group": "P2_1/m", "share_of_atoms": 0.48, "formation_energy_eV_per_atom": -1.356, "structure_is_by_analogy": true}, {"formula": "Se", "share_of_atoms": 0.04}], "energy_above_that_mixture_meV_per_atom": 48}, "notes_on_the_results": {"notes": ["DFT reaches this structure both by itself and after a learned potential has taken the relaxation's first steps. No distortion of lower symmetry was looked for, except any that an order of spins or orbitals brings, so the crystal may be unstable against one.", "Through its 4 Se and 4 I, Pa shares a face with 1 Pa, and edges with 2 Pa.", "The strongest bonds, judged by their lengths, form layers, and the shortest contact between those is Se–Se at 4.01 Å.", "The formation energy is relative to tetragonal Pa, trigonal Se and solid I₂.", "The magnetic order is undecided, since an order that lay near or below parallel spins in rougher runs has no final run on this structure.", "A distortion to a lower symmetry strains the crystal by up to 0.2% and shifts atoms by up to 0.03 Å, which is averaged out in the structure that is given. Before that averaging, Pa has 4 Se at 2.88 to 2.94 Å.", "Whether the band gap is direct is left open, since the calculated cell, of 20 atoms, is nearly 2 copies of a smaller one, whose bands it folds together. r²SCAN puts the filled 5f levels of protactinium too high and the empty ones too low, so the real gap may be much wider than r²SCAN's, as it was by 1.5 to 2 eV in our tests of three dioxides."]}, "run_times": {"relaxation_and_ground_state": ["The learned potential PET-MAD, first guess at the structure, which DFT may not use (10 atoms): 11 s on 4 vCPUs (AMD EPYC).", "r²SCAN+rVV10 single point, 3 runs (10 atoms): from 23 s (100 k-points, light settings) to 35 s (3×3×3 k-mesh, spin-polarised) on 4 vCPUs (Intel Xeon), summing to 92 s.", "r²SCAN+rVV10 single point, 19 runs (spin-polarised): from 9 s (10 atoms, 100 k-points, light settings) to 1.9 min (40 atoms, 32 k-points, light settings) on 16 vCPUs, summing to 11 min.", "r²SCAN+rVV10 relaxation, 2 runs (10 atoms, spin-polarised): 2.6 min (294 k-points, 2 steps) and 4.2 min (108 k-points, 9 steps) on 16 vCPUs.", "r²SCAN+rVV10 relaxation, 9 runs (spin-polarised): from 23 s (10 atoms, 48 k-points, 2 steps) to 3.6 min (40 atoms, 16 k-points, 9 steps) on 16 vCPUs (Intel Xeon), summing to 14 min.", "r²SCAN+rVV10 single point, 9 runs (spin-polarised, light settings): from 33 s (10 atoms, 100 k-points) to 69 s (20 atoms, 48 k-points) on 16 vCPUs (Intel Xeon), summing to 7.5 min.", "r²SCAN+rVV10 single point with band energies, 5 runs (20 atoms, spin-polarised): from 39 s (18 k-points, bands at 16 k-points) to 3.8 min (72 k-points, bands at 132 k-points) on 16 vCPUs, summing to 8.8 min.", "r²SCAN+rVV10+SOC single point with band energies (20 atoms, 18 k-points, bands at 16 k-points): 2.5 min on 16 vCPUs (Intel Xeon).", "Together these used 14 vCPU-hours."]}}